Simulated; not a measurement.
{"property": "local vibrational modes of a defect", "host": "germanium", "formula": "Ge", "defect": "As on a site of Ge paired with an interstitial F", "symbol": "As_Ge–F_i", "charge": "0", "space_group_of_the_host": "Fd-3m", "series": ["Local modes of an interstitial F paired with another defect, in germanium", "Local modes of As_Ge–F_i in germanium, by charge", "Local modes of As_Ge–F_i(0) across hosts"], "method": "Every value is calculated by DFT, and not measured, in the plane-wave PAW program VASP 6.6.1, and is in the meta-GGA r²SCAN unless it's under another method's name. The cell has 64 sites, on the measured lattice (at 298 K, doi:10.1107/S0021889875010965), with a shifted 2×2×2 k-mesh, a cutoff of 500 eV and the PAW files As_GW, F_GW_new and Ge_d. Each run began with a rough one in PBEsol. The form and spin that it starts from were the lowest at this charge in HSE06, in a search of many sites, shapes and spins in our DFT code, on an earlier build, in which this charge is stable for some Fermi levels. That leaves out states whose carrier spreads into the host's bands. Such a search misses a lower form in about 4% of cases. r²SCAN relaxed that start, and moved the light atom (F#1) by ±0.02 Å along three axes. The other force constants began as the perfect supercell's in r²SCAN, with guessed springs for new bonds. Those that a local mode needs were then calculated, by further moves along it, until at least 95% of it lay along calculated moves. That analysis is by our own code. To compare methods, r²SCAN, the screened hybrid HSE06 and the GGAs PBEsol and RPBE were each set to relax the defect in a cell of 64 sites with one k-point, and to move it there along the highest of those modes, up to three (only the highest of a degenerate set), allowing for a small change in their shape. All keep that one lattice. Each method's own would change its values. There is no dispersion term, spin–orbit coupling, temperature or zero-point expansion of the lattice.", "lab_check": "For modes of heavier atoms, r²SCAN passed a check against 45 measured lines in semiconductors, with none in an oxide. It found no mode for one. Its harmonic values of the rest were 2.0% off on average and 9% at worst, and its changes between defects in one host were 8% off, with the right sign in 269 of the 270 that were over 3%. HSE06 was about 2% off, and PBEsol and RPBE 3 to 4% too low. Over both H and heavier atoms, 45 isotope shifts were 4.6% off. Most of the measured lines were read in abstracts, reviews and tables, and no mode in a gap of the host's bands was among them.", "known_error": "No larger cell was tried in this host. In silicon, a cell of this size with this k-mesh mostly gave wavenumbers up to 3% lower than one of 216 sites, and another structure for H beside Pt or Ag. Harder PAW files at 950 eV changed 115 defects' modes by 0.5% on average and 7% at most. Moving every atom changed three defects' by at most 0.2%. A mode near a band's edge can count as local in one cell and not in another, and one can be missed if it's weakly localised, above all in a gap, or if it lies mostly on a displaced neighbour. Under 1,000 cm⁻¹ HSE06's values, which come from its forces, are now and then rough. ", "definitions": "A local mode here lies outside the perfect crystal's phonon bands (over 1% above their top, or in a gap and 2.5% clear of them), and has at least 30% of its kinetic energy on the light atoms and their neighbours. The defect's other atoms may have modes of their own, which are given apart, and only where they were calculated and lie over 2% above the bands. The point group is that of the atoms within about 3 Å of the defect, to 0.05 Å. Modes that it makes degenerate are given as one, at their mean, since the cell's shape and its k-points can split them, and can lower the point group too. Wavenumbers are harmonic unless they're called anharmonic, and are for each element's commonest isotope. Whether a mode shows in infrared absorption or Raman scattering isn't calculated. A light atom's force constants and own wavenumbers are with every other atom held, along its three principal axes, and aren't lines of a spectrum. Its quartiles are those of the wavenumbers among which its kinetic energy along that axis is shared once all atoms move. Inside the host's bands these are rough, since they rest mostly on the perfect crystal's force constants, and are no sharp lines. A small v is a vacancy.", "notes": ["A light atom's bond is 1.6% off that of the search, whose cell had 216 sites, so this cell may be too small for it."], "structure_in_r²SCAN": {"shape": "One F lies between the sites, with 4 Ge at 2.02 to 2.52 Å. One As lies on a 4-fold site of Ge, with 4 Ge at 2.48 to 2.67 Å. Those two atoms are 4.69 Å apart.", "point_group": "C3v", "atoms_Å": {"F#1": "0.000 0.000 0.000", "Ge#2": "-1.165 -1.166 1.165", "Ge#3": "1.503 1.503 1.355", "Ge#4": "-1.354 1.503 -1.503", "Ge#5": "1.503 -1.354 -1.503", "As#6": "-2.705 -2.706 2.704"}, "largest_force_left_eV/Å": 0.007}, "electrons_in_r²SCAN": {"net_spin_μB": 0, "least_gap_within_one_spin_at_the_k_point_eV": 0.91, "energies_of_other_net_spins_above_it_unrelaxed_with_64_sites_and_one_k_point_eV": {"2 μB": 0.84}}, "top_of_the_host's_phonon_bands_in_r²SCAN": "297 cm⁻¹, from the force constants of a perfect cell of 216 sites.", "local_modes": [{"r²SCAN_wavenumber_cm⁻¹": 325, "degeneracy": 1, "lies": "10% above the host's phonon bands", "motion": "It mainly stretches Ge#2–F#1.", "shares_of_its_kinetic_energy": {"F#1": 0.81, "Ge#2": 0.04}, "moves_for_a_longest_of_1": {"F#1": "0.58 0.57 -0.58", "Ge#2": "-0.06 -0.06 0.06"}, "changes_of_bonds_with_those_moves": {"F#1–Ge#2": 1.11, "F#1–Ge#4": -0.34, "F#1–Ge#3": -0.33, "F#1–Ge#5": -0.34}, "direction_of_F#1's_move": "0° from a ⟨111⟩ direction", "by_method_with_64_sites_and_one_k_point_cm⁻¹": {"r²SCAN": 336, "HSE06": 337, "PBEsol": 313, "RPBE": 304}, "methods'_range_as_%_of_their_mean": 10.2}], "light_atoms_in_r²SCAN": [{"atom": "F#1", "neighbours_Å": {"Ge#2": 2.019, "Ge#4": 2.52, "Ge#3": 2.52, "Ge#5": 2.521}, "principal_axes": [{"axis": "-0.58 -0.57 0.58", "force_constant_eV/Å²": 6.74, "own_wavenumber_cm⁻¹": 311, "quartiles_cm⁻¹": [330, 330, 330]}, {"axis": "0.56 0.24 0.79", "force_constant_eV/Å²": 3.58, "own_wavenumber_cm⁻¹": 226, "quartiles_cm⁻¹": [210, 230, 240]}, {"axis": "-0.60 0.78 0.18", "force_constant_eV/Å²": 3.54, "own_wavenumber_cm⁻¹": 225, "quartiles_cm⁻¹": [210, 230, 240]}]}], "bonds_by_method_with_64_sites_and_one_k_point_Å": {"F#1–Ge#2": {"r²SCAN": 1.999, "HSE06": 1.999, "PBEsol": 2.034, "RPBE": 2.078}}, "host_crystal": {"primitive_cell_Å": ["0.0000 2.8289 -2.8289", "-2.8285 -2.8288 0.0000", "0.0000 2.8289 2.8289"], "supercell_matrices": {"64 sites": [[2, 4, 2], [2, 0, 2], [2, 0, -2]]}}, "run_times": ["r²SCAN relaxation, force constants and local modes, in VASP, in the small cell, on a 2×2×2 k-mesh (65 atoms): 3,835 s on 32 vCPUs (AMD EPYC).", "r²SCAN relaxation and displacements, in VASP, in the small cell (65 atoms): 1,066 s on 16 vCPUs (Intel Xeon).", "HSE06 relaxation and displacements, in VASP, in the small cell (65 atoms): 1,891 s on 32 vCPUs (Intel Xeon).", "PBEsol relaxation and displacements, in VASP, in the small cell (65 atoms): 778 s on 16 vCPUs (AMD EPYC).", "RPBE relaxation and displacements, in VASP, in the small cell (65 atoms): 539 s on 16 vCPUs (Intel Xeon).", "r²SCAN single point at another spin, in VASP, in the small cell (65 atoms): 197 s on 32 vCPUs (Intel Xeon)."]}